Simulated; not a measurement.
{"formula": "Zn2MoO4(TeO3)", "space_group": "P2_1", "property": "relaxed structure and ground state", "method": {"name": "B3LYP", "program": "dft", "in_general": "The crystal is relaxed with density functional theory in a plane-wave PAW code, using B3LYP, a hybrid functional that was fitted to molecules, with a fifth of exact exchange, with spin. DFT starts from a learned potential's guess (PET-MAD or PET-OMat) where that lies near the starting structure, and from the starting structure too where the guess goes far. A few collinear magnetic orders are tried wherever a moment survives, and the relaxation keeps the starting symmetry unless such an order lowers it. All this is at 0 K, for perfectly ordered crystals, without zero-point energy, spin–orbit coupling, a Hubbard U or long-range dispersion forces. Here r²SCAN relaxes each crystal first and searches its magnetic orders. B3LYP then relaxes it again on a coarser k-mesh, and its energy is corrected to the usual mesh by the change that r²SCAN shows between the two. In HSE06, where we tested it, that leaves an error of about 2 meV per atom in an insulator, and up to 20 in a metal. Where both functionals give a crystal no moments and a gap of over 0.15 eV, and r²SCAN shows that the coarser mesh displaces its structure, that is corrected in the same way."}, "values": {"volume_Å3_per_atom": 15.2, "density_g_per_cm3": 4.63, "formation_energy_eV_per_atom": -1.695, "band_gap_eV": 5.17, "least_direct_gap_eV": 5.17, "magnetic_order": "none"}, "structure": {"cell": {"a": 5.203, "b": 8.809, "c": 7.421, "beta": 100.59}, "sites": [["Zn", "2a", 0.0318, 0, 0.2638], ["Zn", "2a", 0.4399, 0.1675, 0.9749], ["Mo", "2a", 0.41, 0.6657, 0.4775], ["Te", "2a", 0.0094, 0.8761, 0.8649], ["O", "2a", 0.1862, 0.3371, 0.9491], ["O", "2a", 0.2093, 0.6962, 0.8793], ["O", "2a", 0.1964, 0.5318, 0.5464], ["O", "2a", 0.2532, 0.8419, 0.438], ["O", "2a", 0.2382, 0.9911, 0.042], ["O", "2a", 0.3004, 0.1812, 0.3523], ["O", "2a", 0.5124, 0.1021, 0.7327]], "relaxed_in": "B3LYP", "starting_structure": "a measured one from the Crystallography Open Database", "before_relaxation": {"space_group": "P2_1", "cell": {"a": 5.178, "b": 8.409, "c": 7.241, "beta": 99.35}, "sites": [["Zn", "2a", 0.022, 0, 0.2605], ["Zn", "2a", 0.4488, 0.1796, 0.9894], ["Mo", "2a", 0.4222, 0.6718, 0.4842], ["Te", "2a", 0.0161, 0.8909, 0.855], ["O", "2a", 0.1885, 0.3497, 0.9567], ["O", "2a", 0.2038, 0.6986, 0.8655], ["O", "2a", 0.2233, 0.5185, 0.551], ["O", "2a", 0.2439, 0.848, 0.4499], ["O", "2a", 0.2551, 0.9883, 0.0461], ["O", "2a", 0.2916, 0.1963, 0.3427], ["O", "2a", 0.4939, 0.1125, 0.7319]]}}, "measured": ["Measured at 293 K: a = 5.178 Å, b = 8.409 Å, c = 7.241 Å and β = 99.35° (Nguyen et al., Inorganic Chemistry, 2011; COD 4325287). The relaxed volume is 7.5% larger. In the measured cell, the relaxed fractional coordinates put every atom within 0.22 Å of its measured place."], "notes_on_the_results": {"notes": ["Relaxed Zn₂MoO₄(TeO₃): space group P2_1, 22 atoms in the primitive cell, 15.20 Å³ per atom, 4.63 g/cm³", "Neighbours: Zn1 has 6 O at 2.02 to 2.28 Å [ZnO₆ octahedron, uneven bonds, angles 72 to 107°]. Zn2 has 4 O (1 at 1.96, 1 at 1.98 and 2 at 1.99 Å) [ZnO₄ tetrahedron, angles 101 to 120°]. Mo has 4 O at 1.75 to 1.78 Å [MoO₄ tetrahedron]. Te has 3 O (2 at 1.89 and 1 at 1.90 Å) [TeO₃ trigonal pyramid]. O1 and O2 have 1 Te at 1.89 Å and 2 Zn (1 at 1.96 to 1.98 and 1 at 2.28 Å). O3, O4, O6 and O7 have 1 Mo at 1.75 to 1.78 Å and 1 Zn at 1.99 to 2.14 Å (Mo–O–Zn 125 to 151°). O5 has 1 Te at 1.90 Å and 2 Zn at 1.99 and 2.13 Å. The shortest Zn–Mo distance is 3.49 Å and Zn–Zn 3.60 Å.", "Formation energy: −1.695 eV per atom, from hcp Zn (space group P6_3/mmc), bcc Mo (space group Im-3m), trigonal Te (space group P3_121) and O₂ molecules.", "Magnetism: no moments.", "r²SCAN had relaxed the crystal to 14.18 Å³ per atom.", "Band gap (B3LYP): 5.17 eV, direct, at Γ. On this structure r²SCAN's gap is 3.87 eV, and direct."]}, "run_times": {"this_calculation": ["The learned potential PET-MAD, first guess at the structure, which DFT may not use (22 atoms): 12 s on 4 vCPUs (AMD EPYC).", "r²SCAN single point, 2 runs (22 atoms): 21 s (12 k-points) and 31 s (36 k-points, spin-polarised) on 4 vCPUs.", "r²SCAN single point, 2 runs (22 atoms, 120 k-points): 14 to 27 s each on 16 vCPUs.", "r²SCAN relaxation (22 atoms, 36 k-points, 7 steps): 17 s on 16 vCPUs (AMD EPYC).", "B3LYP relaxation (22 atoms, 12 k-points, 7 steps): 91 s on 16 vCPUs (AMD EPYC).", "r²SCAN single point with band energies (22 atoms, 36 k-points, bands at 73 k-points): 34 s on 16 vCPUs (Intel Xeon).", "r²SCAN single point with band energies (22 atoms, 36 k-points, bands at 5 k-points): 45 s on 4 vCPUs (Intel Xeon).", "B3LYP single point (22 atoms, 20 k-points): 34 s on 16 vCPUs (Intel Xeon).", "Together these used 65 vCPU-minutes."]}}